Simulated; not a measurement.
{"formula": "Rb2TiSe3", "space_group": "Cmcm", "property": "spin–orbit splittings at the band edges", "method": {"name": "r²SCAN with spin–orbit coupling", "program": "dft", "known_error": "In our tests on 11 semiconductors with no atom heavier than tellurium, r²SCAN's split-off energies were typically 5% under the measured ones (in Carrier and Wei, arXiv:cond-mat/0403409), while its gaps are usually too narrow, and its spin splittings have had only one test against measurement (Sakano et al., arXiv:1205.3005)."}, "notes": ["The bands, and so the gap, were made self-consistent with spin–orbit coupling, with no atom moved.", "The crystal has an inversion, which with time reversal keeps every level twofold, so no band's spins are split.", "Coordinates of k are in the reciprocal axes of the conventional cell."], "caution": "The crystal's structure or ground state is in some doubt; see the notes after the results.", "values": {"r²SCAN_gap_without_the_coupling_eV": 1.09, "r²SCAN_gap_with_the_coupling_eV": 1.08, "valence_top_at": "zone-boundary point k = (1, 0, 0)", "conduction_bottom_at": "zone-boundary point k = (1, 0, 0)", "valence_spin_splitting_meV": 0, "valence_spin_splitting_coefficient_α_eV_Å": 0, "conduction_spin_splitting_meV": 0, "conduction_spin_splitting_coefficient_α_eV_Å": 0}, "structure": {"cell": {"a": 12.277, "b": 9.053, "c": 6.788}, "sites": [["Rb", "8g", 0.1535, 0.1671, 0.25], ["Ti", "4c", 0, 0.5827, 0.25], ["Se", "4c", 0, 0.8419, 0.25], ["Se", "8e", 0.3608, 0, 0]], "relaxed_in": "r²SCAN+rVV10", "starting_structure": "a calculated one from the Alexandria database"}, "ground_state": {"method": "r²SCAN+rVV10", "program": "dft", "energy_above_hull_meV_per_atom": 0, "magnetic_order": "none"}, "notes_on_the_results": {"notes": ["Without the coupling, neither edge is a threefold level that lies clear of the other bands, so no split-off energy is given.", "The remaining notes are on the crystal's structure and ground state.", "The crystal's relaxation began in space group C2/c with 12 atoms in the primitive cell, and ended within 0.03 Å of the higher symmetry of space group Cmcm.", "At its size, the gap in r²SCAN+rVV10 is typically 20 to 40% too narrow, by our tests, and can be under half the real one."]}, "run_times": {"this_property": ["r²SCAN single point, 2 runs (12 atoms): 13 s (30 k-points) and 19 s (105 k-points) on 4 vCPUs (Intel Xeon).", "r²SCAN single point with band energies (12 atoms, 30 k-points, bands at 74 k-points): 8 s on 16 vCPUs (AMD EPYC).", "r²SCAN single point with band energies (12 atoms, 30 k-points, bands at 5 k-points): 11 s on 4 vCPUs (Intel Xeon).", "r²SCAN+SOC single point with band energies (12 atoms, 30 k-points, with a search for the band edges over many further k-points): 14 s on 16 vCPUs (AMD EPYC).", "Together these used 8.7 vCPU-minutes."]}}